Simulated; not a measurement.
{"formula": "SrRh4Bi12", "space_group": "Im-3", "property": "optical response and colour of a metal", "method": {"name": "r²SCAN+rVV10", "program": "dft", "known_error": "In our tests on 21 metals, its reflectance near 633 nm missed the measured one by 4 percentage points in the median, but by 19 to 28 in copper, TiN and AuAl₂, and in an earlier test by 38 in VN."}, "notes": ["The spectrum is that of independent particles, without local fields or spin–orbit coupling. The free electrons' damping isn't calculated, but taken as 0.1 eV. The transitions between bands are smeared by 0.1 eV, and their lifetimes, which would smooth peaks and dips, are left out.", "A reflectance is a flat surface's at normal incidence, and the colour is that of its mirror reflection in daylight. They and ε are means over polarisations. The film is free-standing and has that mean ε, and the sunlight is AM1.5G. The sphere is far smaller than the wavelength, and a value for a range is a mean over photon energy. The dip is the lowest clear local minimum from 390 to 750 nm, and its place is only rough.", "The lowest plasmon is taken as the first energy at which ε₁ rises through zero with an ε₂ under 2, or under 5 if that zero is sharp. The strongest peak of energy loss can lie far higher. Over 8 eV ε₁ often grazes zero, so the plasmon can be many eV wide, and another zero could have counted. Its energy hasn't been tested against measurement."], "structure": {"cell": {"a": 9.738}, "sites": [["Sr", "2a", 0, 0, 0], ["Rh", "8c", 0.25, 0.25, 0.25], ["Bi", "24g", 0, 0.1593, 0.3366]], "relaxed_in": "r²SCAN+rVV10", "starting_structure": "a calculated one from the Alexandria database"}, "values": {"unscreened_plasma_energy_of_free_electrons_eV": 2.36, "lowest_plasmon_eV": 14.63, "interband_onset_eV": null, "reflectance_percent": {"450 nm": 59, "550 nm": 61, "633 nm": 62, "650 nm": 61}, "permittivity_at_633_nm": {"ε1": -0.32, "ε2": 33}, "dip_in_reflectance": {"wavelength_nm": 390, "reflectance_percent": 53}, "interband_ε2": {"0.5 eV": 44, "0.75 eV": 26, "1 eV": 43, "1.25 eV": 40, "1.5 eV": 41, "2 eV": 31, "3 eV": 15, "5 eV": 6.1}, "plasmonic_quality_−ε1/ε2_at_633_nm": 0.01, "colour_CIELAB": {"L*": 82, "a*": -1, "b*": 2, "C*": 2}, "sunlight_absorbed_by_an_opaque_piece_percent": 40, "daylight_through_a_10_nm_film_percent": 15, "absorption_of_a_small_sphere_in_water_um2_per_um3": {"400 to 700 nm": 12, "700 to 1350 nm": 3.3}, "mean_interband_ε2_from_800_to_2500_nm": 38}, "ground_state": {"method": "r²SCAN+rVV10", "program": "dft", "energy_above_hull_meV_per_atom": 0, "magnetic_order": "none"}, "notes_on_the_results": {"notes": ["The mean ε₁ first rises through zero at 0.48 eV, but with an ε₂ of 50 that is too damped to count as a plasmon. The lowest zero that is sharp, or has little loss, is the plasmon at 14.63 eV.", "Up to 8 eV, the mean ε₂ of the transitions between bands has a local peak of 43 at 1.1 eV. It is already over 1 at 0.3 eV, the lowest energy that is looked at, so no onset is given. A clear window, in which it stays under 1 just above the plasmon, is looked for only where the plasmon lies under 5 eV.", "The absorption of a small sphere of it in water has no strong, clear peak between 0.5 and 5 eV, but rises to 84 μm² per μm³ by 5 eV. The sphere's plasmon needs ε₁ near −3.5 and a small ε₂."]}, "run_times": {"this_property": ["r²SCAN+rVV10 single point with independent-particle optics (17 atoms, 5×5×5 k-mesh, 281 bands, k·p interpolation between the k-points): 3.4 min on 4 vCPUs (Intel Xeon)."]}}